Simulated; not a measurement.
{"formula": "CePtZn", "space_group": "Pnma", "property": "relaxed structure and formation energy", "method": {"name": "r²SCAN", "program": "our DFT code", "known_error": "On alloys and other crystals with few anions or none in our tests, it missed measured formation enthalpies by 0.05 eV per atom and volumes by 1.5% on average."}, "notes": ["A learned potential took the relaxation's first steps, and DFT finished it. No distortion of lower symmetry was looked for, except any that an order of spins or orbitals brings, so the crystal may be unstable against one.", "The values with spin–orbit coupling rest on a further run, with no atom moved and the spins started along c. All the others leave it out. In our tests on six compounds, our DFT code and VASP differed by 0.01 eV per atom on average in the coupling's effect on the formation energy.", "The hull is built from a list of measured and predicted phases of these elements, in the same method. Most of those were relaxed by a learned potential and then loosely by DFT, which in a few left the potential's cell as it was.", "In our tests the cohesive energies of 22 transition metals missed by 0.4 eV per atom on average, and a compound carries its elements' errors in proportion.", "The states at the Fermi level are averaged over about 0.1 eV.", "The formation energy is relative to fcc Ce, fcc Pt and hcp Zn.", "r²SCAN leaves the 4f electron of trivalent Ce at the Fermi level, which can make an insulator a metal. A partly filled 4f shell has several states in r²SCAN, and a calculation can end in one that is up to 0.1 eV per atom above the lowest.", "r²SCAN can give a metal moments that are too large, or that the real one lacks, and can choose the wrong order.", "The moment on Ce is the spin alone, without the orbital moment, which opposes the spin and is usually larger."], "caution": "Some of these results are doubtful; see the notes after them.", "structure": {"cell": {"a": 7.047, "b": 4.337, "c": 8.084}, "sites": [["Ce", "4c", 0.0327, 0.25, 0.1934], ["Pt", "4c", 0.2642, 0.25, 0.8889], ["Zn", "4c", 0.1477, 0.25, 0.5675]], "relaxed_in": "r²SCAN", "before_relaxation": {"source": "a calculated one from the Materials Project", "space_group": "Pnma", "cell": {"a": 7.07, "b": 4.305, "c": 8.136}, "sites": [["Ce", "4c", 0.0359, 0.25, 0.1923], ["Pt", "4c", 0.2621, 0.25, 0.8864], ["Zn", "4c", 0.1448, 0.25, 0.5662]]}}, "values": {"formation_energy_eV_per_atom": -0.943, "energy_above_hull_meV_per_atom": 0, "cohesive_energy_eV_per_atom": 4.65, "band_gap_eV": 0.0, "states_at_fermi_level_per_eV_per_atom": 1.42, "unenhanced_sommerfeld_coefficient_mJ_per_K2_per_mol_of_atoms": 3.34, "density_g_per_cm3": 10.77, "volume_Å3_per_atom": 20.59, "magnetic_order": "ferromagnetic", "kind_of_order_is_decided_in_this_method": false, "net_moment_μB_per_formula_unit": 1.02, "formation_energy_with_spin_orbit_eV_per_atom": -0.928, "band_gap_with_spin_orbit_eV": 0.0, "states_at_fermi_level_with_spin_orbit_per_eV_per_atom": 1.48, "dimensions_of_bonding": 3, "is_polar": false, "nearest_neighbours_Å": {"Pt–Zn": 2.68, "Ce–Pt": 2.95}, "neighbours": {"Ce": "5 Pt (1 at 2.95, 2 at 3.04 and 2 at 3.09 Å), 6 Zn at 3.13 to 3.44 Å and 4 Ce (2 at 3.64 and 2 at 3.83 Å)", "Pt": "4 Zn (2 at 2.68, 1 at 2.72 and 1 at 2.73 Å) and 5 Ce (1 at 2.95, 2 at 3.04 and 2 at 3.09 Å)", "Zn": "4 Pt (2 at 2.68, 1 at 2.72 and 1 at 2.73 Å), 6 Ce at 3.13 to 3.44 Å and 2 Zn at 3.20 Å"}, "lowest_mixture_of_other_formulas": [{"formula": "Ce3Pt4Zn4", "space_group": "Immm", "share_of_atoms": 0.458, "formation_energy_eV_per_atom": -0.926, "structure_is_by_analogy": true}, {"formula": "CePt", "space_group": "Cmcm", "share_of_atoms": 0.333, "formation_energy_eV_per_atom": -1.208, "structure_is_from": "the Materials Project"}, {"formula": "CeZn4", "space_group": "Cmcm", "share_of_atoms": 0.208, "formation_energy_eV_per_atom": -0.331, "structure_is_by_analogy": true}], "energy_above_that_mixture_meV_per_atom": -47}, "measured": ["The measured magnetic order is antiferromagnetic, in an incommensurate pattern, at 0.274 K, by neutron diffraction, on a polycrystal (Harriger et al., Physical Review B, 2017).", "The measured Néel temperature is 1.75 K, by muon spin relaxation, on a polycrystal (Harriger et al., Physical Review B, 2017).", "A real order can be non-collinear, or repeat over a longer distance than any of the few arrangements that are calculated."], "notes_on_the_results": {"notes": ["Another state ties with parallel spins, which are shown by convention.", "Learned potentials relaxed some other structures of this formula and put them higher, and DFT didn't calculate them, so one may still be lower. The nearest is in space group P-62m, and is estimated to lie about 25 meV per atom higher.", "The relaxed crystal is itself among the listed phases, one from the Materials Project, and the Materials Project or the COD lists a sample in its space group.", "The magnetic order is undecided, since the lowest states are too close to rank with confidence."]}, "run_times": {"relaxation_and_ground_state": ["Our DFT code, r²SCAN single point, 2 runs (12 atoms): 69 s (200 k-points, light settings) and 4.6 min (54 k-points, spin-polarised) on 4 vCPUs (AMD EPYC).", "Our DFT code, r²SCAN single point, 17 runs (spin-polarised): from 56 s (12 atoms, 192 k-points, light settings) to 18 min (24 atoms, 96 k-points, light settings) on 16 vCPUs (AMD EPYC), summing to 1.8 h.", "Our DFT code, r²SCAN single point (24 atoms, 180 k-points, spin-polarised): 33 min on 32 vCPUs (AMD EPYC).", "Our DFT code, r²SCAN relaxation, 2 runs (12 atoms, 168 k-points, spin-polarised): 6.8 min (11 steps) and 23 min (4 steps) on 16 vCPUs (AMD EPYC).", "Our DFT code, r²SCAN relaxation (24 atoms, 180 k-points, spin-polarised, 6 steps): 47 min on 32 vCPUs (AMD EPYC).", "Our DFT code, r²SCAN single point, with its SCF unconverged, 2 runs (spin-polarised): 5.7 min (12 atoms, 200 k-points, light settings) and 6.5 min (24 atoms, 180 k-points) on 16 vCPUs (AMD EPYC).", "Our DFT code, r²SCAN relaxation, with its SCF unconverged, 2 runs (spin-polarised): 6.7 min (12 atoms, 168 k-points) and 10 min (24 atoms, 180 k-points) on 16 vCPUs (AMD EPYC).", "Our DFT code, r²SCAN single point with band energies (12 atoms, 360 k-points, bands at 176 k-points, spin-polarised): 5.8 min on 16 vCPUs (AMD EPYC).", "Our DFT code, r²SCAN single point with density of states (12 atoms, 72 k-points, 576-point k-mesh for the density of states, spin-polarised): 2.4 min on 16 vCPUs (AMD EPYC).", "Our DFT code, r²SCAN+SOC single point with density of states (12 atoms, 72 k-points, 576-point k-mesh for the density of states): 16 min on 16 vCPUs (AMD EPYC).", "Together these used 94 vCPU-hours."]}}